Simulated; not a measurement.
{"formula": "Na3ReO4(OH)2", "space_group": "P2_1/m", "property": "spin–orbit splittings at the band edges", "method": {"name": "r²SCAN with spin–orbit coupling", "program": "dft", "known_error": "In our tests on 11 semiconductors with no atom heavier than tellurium, r²SCAN's split-off energies were typically 5% under the measured ones (in Carrier and Wei, arXiv:cond-mat/0403409), while its gaps are usually too narrow, and its spin splittings have had only one test against measurement (Sakano et al., arXiv:1205.3005)."}, "notes": ["The bands, and so the gap, were made self-consistent with spin–orbit coupling, with no atom moved.", "The crystal has an inversion, which with time reversal keeps every level twofold, so no band's spins are split.", "Coordinates of k are in the reciprocal axes of the conventional cell.", "The remaining notes are on the crystal's structure and ground state.", "The gap in r²SCAN is typically 20 to 30% too narrow, by our tests."], "values": {"r²SCAN_gap_without_the_coupling_eV": 3.2, "r²SCAN_gap_with_the_coupling_eV": 3.16, "valence_top_at": "near k = (0.1, 0.5, 0.02)", "conduction_bottom_at": "near k = (0.5, 0.42, 0)", "valence_spin_splitting_meV": 0, "valence_spin_splitting_coefficient_α_eV_Å": 0, "conduction_spin_splitting_meV": 0, "conduction_spin_splitting_coefficient_α_eV_Å": 0}, "structure": {"cell": {"a": 5.736, "b": 9.235, "c": 5.844, "beta": 117.02}, "sites": [["Na", "2e", 0.0367, 0.25, 0.4907], ["Na", "4f", 0.4467, 0.0784, 0.2542], ["Re", "2e", 0.7767, 0.25, 0.8807], ["O", "2e", 0.1267, 0.25, 0.0152], ["O", "2e", 0.4659, 0.25, 0.5994], ["O", "4f", 0.1761, 0.5846, 0.3595], ["O", "4f", 0.2654, 0.6076, 0.9379], ["H", "4f", 0.0127, 0.5337, 0.2614]], "relaxed_in": "r²SCAN", "starting_structure": "a guess, made by putting other elements into another crystal's structure, and relaxing or resizing it with learned potentials"}, "ground_state": {"method": "r²SCAN", "program": "dft", "energy_above_hull_meV_per_atom": 0, "magnetic_order": "none"}, "notes_on_the_results": {"notes": ["Without the coupling, neither edge is a threefold level that lies clear of the other bands, so no split-off energy is given."]}, "run_times": {"this_property": ["r²SCAN+SOC single point with band energies (24 atoms, 32 k-points, with a search for the band edges over many further k-points): 9 s on 16 vCPUs (AMD EPYC)."]}}